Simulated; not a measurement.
{"formula": "AgZnScF6", "space_group": "P-31c", "property": "refractive index and optical absorption", "method": {"name": "r²SCAN by independent particles, moved to HSE06's gap, without excitons, local fields, phonons or spin–orbit coupling", "program": "dft", "known_error": "In our tests on 54 crystals with direct gaps over 1.2 eV, it missed the refractive index measured below the gap by 3% on average, while Abbe numbers were about a quarter too high, and absorption near the edge was often only half the measured."}, "notes": ["The onsets rest on HSE06's gap, which is too narrow in such halides, and leave out excitons, which lower a real edge and so take back part of that error. In our tests on five, that gap lay from 1.5 eV under the measured edge of absorption to 0.3 above it.", "The remaining notes are on the crystal's structure and ground state.", "r²SCAN puts Cu's and Ag's filled d levels too high, so such a compound's gap is typically 1 to 2 eV too narrow, and can close."], "caution": "Some of these results are doubtful; see the notes after them.", "values": {"refractive_index_at_long_wavelengths": 1.52, "electronic_permittivity": 2.32, "refractive_index_at_589_nm": 1.54, "refractive_index_at_589_nm_by_polarisation": {"across c": 1.54, "along c": 1.52}, "birefringence_at_long_wavelengths": 0.024, "birefringence_at_589_nm": 0.025, "abbe_number": 64, "onset_of_direct_absorption_at_1_per_μm_eV": 5.57, "onset_above_band_gap_eV": 0.82, "onset_of_direct_absorption_at_10_per_μm_eV": 6.4, "direct_absorption_at_589_nm_per_μm": 0, "efficiency_of_an_ideal_solar_cell_0.5_μm_thick_by_direct_absorption_percent": 0.0}, "structure": {"cell": {"a": 5.444, "c": 10.007}, "sites": [["Ag", "2b", 0, 0, 0], ["Zn", "2c", "1/3", "2/3", 0.25], ["Sc", "2d", "2/3", "1/3", 0.25], ["F", "12i", 0.0014, 0.3727, 0.642]], "relaxed_in": "r²SCAN", "starting_structure": "a calculated one from the Alexandria database"}, "ground_state": {"method": "r²SCAN", "program": "dft", "energy_above_hull_meV_per_atom": 49, "magnetic_order": "none"}, "notes_on_the_results": {"notes": ["Every transition is moved up by 1.58 eV, which makes the least direct gap 4.76 eV, as in HSE06. That is also its band gap, to within 0.02 eV.", "The transition across r²SCAN's least direct gap, at Γ, is forbidden or nearly so: its Kane energy 2|p|²/m is under 0.01 eV. No transition at that point up to 3.0 eV higher has a mean Kane energy of 1 eV.", "Direct absorption that is under 1 per μm, but can still matter in a thick piece, begins at the least direct gap of 4.76 eV.", "The polarisations' onsets lie close together: their spread, from where one reaches 1 per μm to where all do, is 0.02 eV.", "Up to 12 eV, the mean ε₂, smoothed, has 5 peaks, of which the lowest in energy and the most prominent are 0.84 at 6.5 eV, 1.4 at 8.6 eV, 2.3 at 9.9 eV and 1.9 at 10.7 eV.", "Spin–orbit coupling, which is left out, narrows the band gap by 0.08 eV, and may move the onsets by as much."]}, "run_times": {"this_property": ["HSE06 single point with band energies (18 atoms, 32 k-points, bands at 2 k-points): 25 s on 16 vCPUs (AMD EPYC).", "r²SCAN single point with independent-particle optics, 2 runs (18 atoms, 75 k-points): 16 s (1 k-point for the optics, 39 empty bands) and 4.7 min (65 empty bands) on 4 vCPUs (AMD EPYC).", "Together these used 26 vCPU-minutes."]}}